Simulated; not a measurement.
{"formula": "PuBrF2", "space_group": "Cmcm", "property": "electric field gradients and quadrupole couplings", "method": {"name": "r²SCAN+U (U = 1 eV on Pu)", "program": "dft", "known_error": "In our tests on 74 crystals, none a known magnet or with a U, 83 quadrupole couplings lay typically 10% from the measured ones, but small ones can be far off, and in four salts with nearly degenerate d orbitals Fe's Mössbauer splittings were mostly 1.6 to 3 times too large."}, "notes": ["The gradients are for atoms at rest. Vzz is the tensor's principal value of largest size. A coupling is the size of eQVzz/h, for the isotope's tabulated quadrupole moment Q (Stone, IAEA, INDC(NDS)-0833, 2021).", "Spin–orbit coupling is left out, which can move the gradients at and beside Pu. In our tests it moved some heavy elements' by next to nothing, and Bi's in Bi₂Se₃ by over half.", "The gradients are those of the magnetic state, whose order, uneven filling of the orbitals or slight distortion can give a site a gradient or an asymmetry that the structure's symmetry forbids. Where it makes a site's atoms differ, the largest is given. An NQR line leaves out the hyperfine field of that order, which would split it.", "The remaining notes are on the crystal's structure and ground state.", "r²SCAN+U can choose the wrong magnetic order, or give one to a crystal that really has none."], "caution": "Some of these results are doubtful; see the notes after them.", "values": {"sites": {"Pu": {"Vzz_1e21_V_per_m2": null}, "Br": {"Vzz_1e21_V_per_m2": 14.0, "asymmetry": 0.93, "Vzz_axis": "along b (towards a neighbouring Pu)", "isotope": "79Br", "quadrupole_coupling_size_MHz": 105, "highest_NQR_line_MHz": 59.4}, "F": {"Vzz_1e21_V_per_m2": -4.1, "asymmetry": 0.29}}}, "structure": {"cell": {"a": 3.998, "b": 10.797, "c": 7.07}, "sites": [["Pu", "4c", 0, 0.2279, 0.25], ["Br", "4c", 0, 0.9488, 0.25], ["F", "8f", 0, 0.314, 0.5645]], "relaxed_in": "r²SCAN+U (U = 1 eV on Pu)", "starting_structure": "a calculated one from the Alexandria database"}, "ground_state": {"method": "r²SCAN+U", "program": "dft", "energy_above_hull_meV_per_atom": 24, "magnetic_order": "ferromagnetic", "kind_of_order_is_decided_in_this_method": false}, "notes_on_the_results": {"notes": ["In 10²¹ V/m², Vzz comes out as −28.5 (asymmetry 0.12) at Pu. That isn't given as a value, since the f shell may be partly filled, and this calculation can't be relied on for which of its orbitals are filled.", "By Löwdin's projections, Br's p orbital along the axis of Vzz holds 1.70 electrons, and the two across it 1.82 each on average. These counts move charge from anions to cations, so they compare only between sites with like neighbours, and to about 0.03 electron. In our tests an imbalance of under 0.2 electron followed the gradient poorly.", "Where the asymmetry is near 1, Vzz's sign and axis say little.", "The remaining notes are on the crystal's structure and ground state.", "The ground state's moments on plutonium are the spins alone, without the orbital moments that spin–orbit coupling brings. The real moments on plutonium, and their order, may be quite different, or they may vanish.", "The magnetic order is undecided, since the lowest states are too close to rank with confidence.", "The gap depends on the order: in r²SCAN+U and on the same k-points, another state, with opposed spins and no net moment, has a gap that is 0.05 eV wider.", "The electrons with a U may settle in several states, and this is the lowest that a search found in this cell."]}, "run_times": {"this_property": ["r²SCAN+U single point with electric field gradients (8 atoms, 320 k-points, spin-polarised): 2.9 min on 4 vCPUs (Intel Xeon).", "r²SCAN+U single point (8 atoms, 320 k-points, spin-polarised): 2.9 min on 4 vCPUs (Intel Xeon).", "Together these used 23 vCPU-minutes."]}}